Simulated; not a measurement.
{"formula": "LaBr2F", "space_group": "R3m", "property": "refractive index and optical absorption", "method": {"name": "r²SCAN+rVV10 by independent particles, moved to HSE06's gap, without excitons, local fields, phonons or spin–orbit coupling", "program": "dft", "known_error": "In our tests on 54 crystals with direct gaps over 1.2 eV, it missed the refractive index measured below the gap by 3% on average, while Abbe numbers were about a quarter too high, and absorption near the edge was often only half the measured."}, "notes": ["Local fields would lower the index and the absorption most for light polarised perpendicular to its layers. In our tests on four layered semiconductors, that index less the one within the layers was 0.2 to 0.6 too high, so a large birefringence may be half the real one, and a small one many times too small or of the wrong sign. r²SCAN+rVV10 misplaces the f levels of La, so the transitions from or to them are unreliable.", "The onsets rest on HSE06's gap, which is too narrow in such halides, and leave out excitons, which lower a real edge and so take back part of that error. In our tests on five, that gap lay from 1.5 eV under the measured edge of absorption to 0.3 above it.", "The remaining notes are on the crystal's structure and ground state.", "The gap of a halide in r²SCAN+rVV10 is typically 25 to 35% too narrow, by our tests."], "caution": "Some of these results are doubtful; see the notes after them.", "structure": {"cell": {"a": 4.203, "c": 21.001}, "sites": [["La", "3a", 0, 0, 0], ["Br", "3a", 0, 0, 0.2398], ["Br", "3a", 0, 0, 0.4268], ["F", "3a", 0, 0, 0.6666]], "relaxed_in": "r²SCAN+rVV10", "starting_structure": "a calculated one from the Alexandria database"}, "values": {"refractive_index_at_long_wavelengths": 1.87, "electronic_permittivity": 3.51, "refractive_index_at_589_nm": 1.91, "birefringence_at_long_wavelengths": 0.005, "birefringence_at_589_nm": 0.004, "abbe_number": 32, "onset_of_direct_absorption_at_1_per_μm_eV": 5.11, "onset_above_band_gap_eV": 0.21, "onset_of_direct_absorption_at_10_per_μm_eV": 5.39, "direct_absorption_at_589_nm_per_μm": 0, "efficiency_of_an_ideal_solar_cell_0.5_μm_thick_by_direct_absorption_percent": 0.0}, "ground_state": {"method": "r²SCAN+rVV10", "program": "dft", "energy_above_hull_meV_per_atom": 3, "magnetic_order": "none"}, "notes_on_the_results": {"notes": ["Every transition is moved up by 0.95 eV, which makes the least direct gap 5.10 eV, as in HSE06. The band gap in HSE06 is 4.90 eV, and without phonons nothing is absorbed between the two.", "The transition across r²SCAN+rVV10's least direct gap, at Γ, is weak: its Kane energy 2|p|²/m is 0.65 eV, as a mean over polarisations (0.00 across c and 1.9 along c). The first transition at that point whose mean Kane energy is 1 eV or more lies 0.95 eV higher.", "Some polarisation reaches 1 per μm at 5.10 eV, and at 5.30 eV all of them do, a spread of 0.20 eV. By axis, it is first reached at 5.30 eV across c and 5.10 eV along c.", "Up to 12 eV, the mean ε₂, smoothed by 0.1 eV, has peaks of 2.5 at 5.7 eV, 8.2 at 8.0 eV and 3.7 at 10.8 eV.", "Spin–orbit coupling, which is left out, narrows the least direct gap by 0.12 eV, and may move the onsets by as much.", "The remaining notes are on the crystal's structure and ground state.", "The crystal's relaxation began in space group Cm with 4 atoms in the primitive cell, and ended within 0.03 Å of the higher symmetry of space group R3m."]}, "run_times": {"this_property": ["HSE06 single point with band energies (4 atoms, 63 k-points, bands at 5 k-points): 11 s on 16 vCPUs (Intel Xeon).", "r²SCAN+rVV10 single point with independent-particle optics (4 atoms, 160 k-points, 80-point k-mesh for the optics, 48 bands, k·p interpolation between the k-points): 36 s on 4 vCPUs (Intel Xeon).", "r²SCAN+rVV10 single point with independent-particle optics (4 atoms, 160 k-points, 1 k-point for the optics, 23 empty bands): 26 s on 4 vCPUs (Intel Xeon).", "Together these used 7.1 vCPU-minutes."]}}